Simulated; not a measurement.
{"formula": "NiCo2PdTe6", "space_group": "R3", "property": "relaxed structure and formation energy", "method": {"name": "r²SCAN", "program": "dft", "known_error": "On magnetic metals in our tests, it missed measured formation enthalpies by 0.08 eV per atom and volumes by 2% on average. Its competing phases and elements may have used any of our builds. Put on one zero, their energies agreed within 0.13 meV per atom in nine of ten, but about one magnetic run in fifty ended in another state."}, "notes": ["The values with spin–orbit coupling rest on a further run, with no atom moved and the spins started along c. All the others leave it out.", "The hull is built from a list of measured and predicted phases of these elements, in the same method. Most of those were relaxed by a learned potential and then loosely by DFT, which in a few left the potential's cell as it was.", "In our tests the cohesive energies of 22 transition metals missed by 0.4 eV per atom on average, and a compound carries its elements' errors in proportion.", "The states at the Fermi level are averaged over about 0.1 eV.", "A label such as Co1 counts that element's sites, in the structure's order.", "Our list of phases has no other structure of this formula, so none was compared.", "r²SCAN can give a metal moments that are too large, or that the real one lacks, and can choose the wrong order."], "structure": {"cell": {"a": 6.682, "c": 17.182}, "sites": [["Ni", "3a", 0, 0, 0], ["Co", "3a", 0, 0, 0.199], ["Co", "3a", 0, 0, 0.6956], ["Pd", "3a", 0, 0, 0.4979], ["Te", "9b", -0.0179, 0.3378, 0.935], ["Te", "9b", 0.0406, 0.6817, 0.7646]], "relaxed_in": "r²SCAN", "before_relaxation": {"source": "a calculated one from the Alexandria database", "space_group": "R3", "cell": {"a": 6.85, "c": 16.117}, "sites": [["Ni", "3a", 0, 0, 0], ["Co", "3a", 0, 0, 0.1821], ["Co", "3a", 0, 0, 0.6808], ["Pd", "3a", 0, 0, 0.4995], ["Te", "9b", 0.002, 0.3423, 0.9287], ["Te", "9b", 0.0254, 0.6831, 0.7573]]}}, "values": {"formation_energy_eV_per_atom": -0.148, "energy_above_hull_meV_per_atom": 80, "cohesive_energy_eV_per_atom": 3.33, "band_gap_eV": 0.0, "states_at_fermi_level_per_eV_per_atom": 0.49, "unenhanced_sommerfeld_coefficient_mJ_per_K2_per_mol_of_atoms": 1.15, "density_g_per_cm3": 7.86, "volume_Å3_per_atom": 22.15, "magnetic_order": "ferromagnetic", "kind_of_order_is_decided_in_this_method": true, "net_moment_μB_per_formula_unit": 1.68, "formation_energy_with_spin_orbit_eV_per_atom": -0.144, "band_gap_with_spin_orbit_eV": 0.0, "states_at_fermi_level_with_spin_orbit_per_eV_per_atom": 0.5, "dimensions_of_bonding": 3, "is_polar": true, "nearest_neighbours_Å": {"Co–Te": 2.56, "Ni–Te": 2.57, "Pd–Te": 2.68}, "neighbours": {"Ni": "6 Te (3 at 2.57 and 3 at 2.62 Å) [NiTe₆ octahedron, angles 83 to 103°]", "Co1": "6 Te (3 at 2.57 and 3 at 2.66 Å) [CoTe₆ octahedron, angles 82 to 100°]", "Co2": "6 Te (3 at 2.56 and 3 at 2.64 Å) [CoTe₆ octahedron, angles 83 to 100°]", "Pd": "6 Te (3 at 2.68 and 3 at 2.75 Å) [PdTe₆ octahedron, angles 83 to 103°]", "Te1": "2 Co at 2.57 and 2.64 Å, 1 Ni at 2.57 Å and 1 Pd at 2.75 Å", "Te2": "2 Co at 2.56 and 2.66 Å, 1 Ni at 2.62 Å and 1 Pd at 2.68 Å"}, "shortest_distances_of_other_pairs_Å": {"Co–Pd": 3.4, "Ni–Co": 3.42}, "lowest_mixture_of_other_formulas": [{"formula": "Ni3Co3Te8", "space_group": "R-3m", "share_of_atoms": 0.467, "formation_energy_eV_per_atom": -0.197, "structure_is_from": "Alexandria"}, {"formula": "CoPd2Te6", "space_group": "P-31m", "share_of_atoms": 0.3, "formation_energy_eV_per_atom": -0.283, "structure_is_by_analogy": true}, {"formula": "Co2PdTe4", "space_group": "Fd-3m", "share_of_atoms": 0.233, "formation_energy_eV_per_atom": -0.221, "structure_is_from": "Alexandria"}], "energy_above_that_mixture_meV_per_atom": 80}, "notes_on_the_results": {"notes": ["DFT reaches this structure both by itself and after a learned potential has taken the relaxation's first steps. No distortion of lower symmetry was looked for, except any that an order of spins or orbitals brings, so the crystal may be unstable against one.", "Through its 6 Te, Ni shares a face with 1 Co, edges with 3 Co, and corners with 3 Co and 6 Pd. Through its 6 Te, Co1 shares a face with 1 Ni, edges with 3 Pd, and corners with 3 Ni and 6 Co (Co–Te–Co 132 to 136°). Through its 6 Te, Co2 shares a face with 1 Pd, edges with 3 Ni, and corners with 6 Co (Co–Te–Co 132 to 136°) and 3 Pd. Through its 6 Te, Pd shares a face with 1 Co, edges with 3 Co, and corners with 6 Ni and 3 Co.", "The formation energy is relative to ferromagnetic fcc Ni, ferromagnetic fcc Co (lower in r²SCAN than its usual form), fcc Pd (ferromagnetic in r²SCAN, unlike the real metal; the moments lower that metal by about 10 meV per Pd atom) and trigonal Te."]}, "run_times": {"relaxation_and_ground_state": ["The learned potential PET-OMat, first guess at the structure, which DFT may not use (10 atoms): 7 s on 4 vCPUs (AMD EPYC).", "r²SCAN single point, 3 runs (10 atoms): from 18 s (50 k-points, spin-polarised) to 38 s (98 k-points, spin-polarised, light settings) on 4 vCPUs (Intel Xeon), summing to 91 s.", "r²SCAN single point, 31 runs (spin-polarised): from 13 s (10 atoms, 98 k-points, light settings) to 5.0 min (40 atoms, 64 k-points, light settings) on 16 vCPUs, summing to 30 min.", "r²SCAN relaxation, 6 runs (spin-polarised): from 21 s (10 atoms, 4×4×4 k-mesh, 7 steps) to 3.9 min (40 atoms, 48 k-points, 5 steps) on 16 vCPUs, summing to 7.1 min.", "r²SCAN single point (10 atoms, 50 k-points, spin-polarised): 2.6 min on 4 vCPUs (Intel Xeon).", "r²SCAN single point with band energies (10 atoms, 8×8×8 k-mesh, bands at 172 k-points, spin-polarised): 73 s on 16 vCPUs (Intel Xeon).", "r²SCAN single point with density of states (10 atoms, 98 k-points, 784-point k-mesh for the density of states, spin-polarised): 20 s on 16 vCPUs (AMD EPYC).", "r²SCAN+SOC single point with density of states (10 atoms, 98 k-points, 784-point k-mesh for the density of states): 83 s on 16 vCPUs (AMD EPYC).", "Together these used 11 vCPU-hours."]}}